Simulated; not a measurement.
{"formula": "SrCl2·H2O", "space_group": "Pnma", "property": "a calculation that gave no result", "of": {"calculation": "Bader's analysis"}, "method": {"name": "Bader's analysis, for the crystal as relaxed in r²SCAN", "program": "dft"}, "notes": ["The remaining notes are on the crystal's structure and ground state.", "The gap in r²SCAN is typically 20 to 30% too narrow, by our tests."], "caution": "The crystal's structure or ground state is in some doubt; see the notes after the results.", "structure": {"cell": {"a": 10.805, "b": 4.174, "c": 8.889}, "sites": [["Sr", "4c", 0.1883, 0.25, 0.1009], ["O", "4c", 0.1614, 0.25, 0.5969], ["H", "4c", 0.0943, 0.25, 0.6701], ["H", "4c", 0.1192, 0.25, 0.5007], ["Cl", "4c", 0.3776, 0.25, 0.8299], ["Cl", "4c", 0.3997, 0.25, 0.3823]], "relaxed_in": "r²SCAN", "starting_structure": "a calculated one from the Alexandria database"}, "ground_state": {"method": "r²SCAN", "program": "dft", "energy_above_hull_meV_per_atom": 0, "magnetic_order": "none"}, "notes_on_the_results": {"notes": ["The DFT code has no result, since this run didn't finish.", "The remaining notes are on the crystal's structure and ground state.", "Learned potentials relaxed some other structures of this formula and put them higher, and DFT didn't calculate them, so one may still be lower."]}, "run_times": {"this_calculation": ["r²SCAN single point with Bader charges, stopped by an error, 3 runs (24 atoms, 108 k-points): 43 s to 2.2 min each on 16 vCPUs (Intel Xeon), summing to 3.8 min."]}}